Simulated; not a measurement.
{"formula": "Li2Sb", "space_group": "P-62c", "property": "Bader charges", "method": {"name": "r²SCAN, with Bader's analysis of the density", "program": "our DFT code", "known_error": "In our tests on over 100 crystals, our DFT code's and VASP's mean charges of an element differed by 0.01 e in the median, and by about 0.3 e at most, in perchlorates, where our DFT code's match a calculation with all the electrons."}, "notes": ["Sites are numbered by element in the order of the structure's list, and are given only where an element's atoms differ by 0.05 e or more.", "A Bader charge is not an oxidation state: in a salt it's usually smaller, and in an alloy it also counts how the atoms share the space.", "Our own script averages the atoms' charges, and gives any maximum of the density on a bond between two like atoms of a non-metal or metalloid to those atoms.", "Electrons between the atoms, as in an electride, count as an atom's unless the density has a maximum there.", "The values leave out spin–orbit coupling."], "structure": {"cell": {"a": 7.941, "c": 6.521}, "sites": [["Li", "6g", 0.2915, 0, 0], ["Li", "6h", 0.0091, 0.6357, 0.25], ["Sb", "2b", 0, 0, 0.25], ["Sb", "4f", "1/3", "2/3", 0.5223]], "relaxed_in": "r²SCAN", "starting_structure": "a measured one from the Crystallography Open Database"}, "values": {"mean_charges_e": {"Li": 0.87, "Sb": -1.74}, "charges_of_unlike_sites_e": {"Sb1": -1.83, "Sb2": -1.69}, "mean_basin_volumes_Å3": {"Li": 4.0, "Sb": 51.3}}, "ground_state": {"method": "r²SCAN", "program": "our DFT code", "energy_above_hull_meV_per_atom": 0, "magnetic_order": "none"}, "run_times": {"this_property": ["Our DFT code, r²SCAN single point with Bader charges (18 atoms, 392 k-points): 15 s on 16 vCPUs (AMD EPYC)."]}}